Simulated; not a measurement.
{"material": "amorphous SiO₂/largely crystalline HfO₂ with an oxide layer of 75% Tb and 25% Ti", "family": "dipole layers between amorphous silica and largely crystalline hafnia", "design": {"dopant": "Ti", "codopant": "Tb", "share": 75}, "added_cations_1e14_per_cm2": {"Tb": 5.44, "Ti": 1.81}, "method": "Learned potentials made this structure. NEP89 quenched the two films, and PET-MAD relaxed them, and then, with every mass set to 25 u, melted the middle of the stack at 5000 K, held it at 3200 K for 4.5 ps, cooled it to 1400 K in 9 ps and then to 100 K, and relaxed it. r²SCAN in our DFT code at 500 eV (PAW, Γ point, dipole correction) then relaxed it for up to 12 steps, towards 0.12 eV/Å. Atoms tagged 0 stayed where the potentials put them, and those tagged 2 moved as one body. The undoped stacks' and crystalline oxides' values were calculated beforehand in our DFT code, with the same PAW files. A threshold shift is the vacuum step of a blank, which is the same stack with a layer of HfO₂, less this stack's. The learned potential is poor for open 4f shells, so it melted Y in place of Tb, and only the DFT relaxation tells the two apart. There Tb is trivalent, with its 4f electrons held in the core, so their levels are left out of the gap.", "check_against_measurements": "This method missed its check: for six elements, differences between mean shifts were 0.32 V off, where 0.25 was allowed and predicting no change gives 0.44. That supports a large change's direction, and not its size. The other quantities are unchecked. No measured shift was compared for Tb. Measured with Ti alone, in other stacks: about +0.25 V for 1 nm of its oxide (Maeng et al., Applied Physics Letters 96, 082905, 2010).", "limits": "There is no silicon channel, gate metal or fixed charge, and the layer was put at the interface by hand. The potentials have no explicit long-range electrostatics. PET-MAD's energies favour large dipoles more than r²SCAN's do, so it probably exaggerates differences between layers. The slab's free faces can set its gap. The melt's height is fixed by an assumed volume for each oxide, which the added thickness mostly repeats.", "note": "This is one small glass. Its step scatters from glass to glass by 0.6 to 1.2 V, depending on the layer, so only the mean of many is a prediction. A state's shares are as our DFT code divides it among the atoms, and another division would give other shares.", "caution": "Some of these results are doubtful; see the notes after them.", "zero_of_the_shifts": "The blank only adds HfO₂ to HfO₂, which should shift nothing, yet its vacuum step lies 0.26 ± 0.05 V from that of the stack with no layer, for an unknown cause. So the zero of these shifts is unsure by about that much, and those from the blank were mostly more negative than the measured ones. This layer's mean shift is negative from the blank and positive from the stack with no layer, so the calculation doesn't show which way it moves a threshold.", "threshold_shift_of_all_cells_V": {"mean": -0.257, "standard_error": 0.068, "cells": 128, "mean_from_the_stack_with_no_layer": 0.008}, "r2SCAN": {"vacuum_step_hafnia_less_silica_eV": -2.072, "slab_gap_eV": 3.892, "highest_filled_state_shares": {"O": 0.95, "Si": 0.02, "Hf": 0.01, "Tb": 0.01, "Ti": 0.01}, "lowest_empty_state_shares": {"O": 0.22, "Si": 0.01, "Hf": 0.05, "Tb": 0.01, "Ti": 0.71}, "threshold_shift_V": 1.324, "largest_force_left_eV_per_angstrom": 0.12, "dopants": {"Tb": {"effective_coordination_number": 5.74, "oxygen_bond_angstrom": 2.283, "share_of_its_oxygens_on_Si": 0.32, "share_of_its_oxygens_on_Hf": 0.64}, "Ti": {"effective_coordination_number": 4.21, "oxygen_bond_angstrom": 1.871, "share_of_its_oxygens_on_Si": 0.3, "share_of_its_oxygens_on_Hf": 0.5}}, "Si_O_Si_bridges": 43, "oxygens_on_one_Si": 10, "O_O_bonds": 0}, "structure_from_the_learned_potentials": {"cell_angstrom": [10.5, 10.5, 29.0], "elements": "O Si Si O Si Si O O O O O O O O Si Si O Si O O Si O Si O O O O O O O O O Si Si Si Si O Si O O O O O O O O O Si Si Si O O Si O Si Si Si O O Si O Si O O O O O O O O Si O O O O Hf O Hf Hf O O Hf O O Hf O O O O O O O O O Hf O O O O Hf Hf O Hf Hf Hf O O Hf O Hf O O Hf Hf Hf O Hf O Hf Hf O Hf O O O O O O O O O O O O Hf O O Hf O O Hf Hf O O O Tb Ti Tb O O O O O O O O O Tb Tb O Ti Tb Tb O O", "tags": "001111010100100111101010100001111000001110011111100001000101111000001001212112212111211222221112121212211222212222211212111111122121111222211212111111111111111111111", "positions_angstrom": [[3.792, 8.636, 7.803], [7.759, 6.128, 6.07], [9.663, 1.212, 9.696], [6.717, 8.918, 12.261], [0.228, 8.696, 9.162], [3.087, 9.04, 10.571], [2.529, 9.743, 5.874], [3.966, 5.023, 9.967], [0.84, 8.974, 7.677], [9.778, 7.338, 9.221], [9.82, 1.981, 8.205], [0.315, 0.647, 6.185], [1.592, 8.518, 10.103], [5.934, 2.507, 5.779], [5.158, 8.145, 8.544], [6.512, 10.496, 11.842], [7.576, 4.068, 11.958], [3.154, 1.294, 9.187], [3.228, 8.886, 12.183], [5.305, 6.587, 8.162], [4.024, 9.759, 13.287], [7.894, 6.068, 7.681], [1.555, 4.247, 13.273], [7.062, 10.428, 5.733], [6.269, 3.083, 9.818], [6.581, 5.103, 5.621], [7.075, 1.338, 7.931], [5.059, 8.904, 5.496], [7.426, 7.683, 5.661], [4.541, 8.375, 10.053], [1.975, 2.758, 13.834], [6.315, 0.373, 10.285], [7.706, 3.593, 10.457], [0.003, 4.905, 6.208], [1.467, 10.311, 6.958], [2.9, 5.617, 6.003], [6.392, 8.9, 7.801], [5.436, 4.038, 6.087], [1.921, 4.424, 11.683], [7.45, 9.387, 14.75], [8.449, 2.17, 10.168], [0.161, 3.307, 6.055], [8.515, 2.015, 5.882], [6.684, 6.821, 14.065], [9.9, 10.124, 13.418], [10.474, 4.536, 13.62], [2.753, 2.699, 9.856], [9.363, 0.95, 12.643], [6.092, 1.585, 9.185], [7.073, 1.446, 6.313], [10.377, 5.223, 7.807], [4.625, 1.343, 8.511], [3.629, 8.592, 6.167], [8.586, 4.845, 9.776], [6.535, 8.962, 6.162], [9.963, 1.967, 6.585], [4.356, 5.309, 8.426], [3.059, 0.246, 14.084], [9.2, 5.596, 5.487], [3.271, 3.861, 10.91], [3.13, 0.133, 10.308], [6.474, 8.4, 13.826], [10.286, 1.166, 11.273], [1.372, 5.433, 5.535], [4.016, 4.548, 5.416], [2.956, 5.472, 7.628], [5.168, 4.098, 7.702], [2.117, 0.875, 8.032], [9.705, 2.056, 13.787], [3.246, 7.139, 5.595], [9.157, 5.873, 8.66], [7.75, 0.849, 12.426], [4.464, 7.483, 23.584], [2.864, 4.179, 17.803], [0.966, 10.297, 23.54], [6.235, 10.491, 19.436], [5.395, 1.268, 15.411], [0.966, 3.677, 22.05], [4.466, 8.929, 22.062], [4.566, 6.446, 19.596], [6.218, 5.092, 21.568], [2.866, 5.27, 19.492], [4.361, 3.904, 15.601], [7.875, 1.195, 19.773], [4.465, 3.676, 22.052], [6.363, 1.41, 17.893], [0.454, 1.934, 16.237], [6.218, 10.342, 21.578], [0.965, 5.043, 23.524], [7.963, 10.296, 23.539], [7.968, 5.044, 23.525], [2.716, 5.091, 21.569], [6.394, 4.056, 17.796], [8.74, 7.589, 16.231], [2.914, 10.475, 19.392], [7.963, 2.239, 23.58], [10.066, 1.866, 18.811], [7.963, 7.484, 23.583], [7.954, 3.935, 19.925], [6.215, 6.339, 23.155], [8.08, 7.928, 18.092], [4.464, 2.237, 23.583], [0.966, 8.931, 22.065], [1.008, 3.016, 17.817], [8.064, 2.614, 18.272], [2.716, 2.562, 21.767], [9.716, 7.816, 21.773], [7.965, 8.93, 22.063], [9.714, 10.343, 21.583], [6.244, 5.308, 19.407], [6.215, 7.816, 21.772], [2.715, 10.343, 21.58], [9.715, 6.338, 23.155], [9.714, 1.095, 23.164], [2.715, 6.338, 23.155], [0.986, 9.604, 19.745], [9.588, 5.28, 19.414], [0.965, 2.239, 23.579], [9.592, 0.073, 19.525], [6.215, 1.092, 23.161], [2.394, 6.921, 18.476], [6.906, 0.436, 16.138], [6.456, 9.392, 17.642], [4.56, 1.127, 19.62], [0.97, 4.279, 19.753], [9.482, 4.096, 17.728], [8.086, 4.552, 15.099], [9.714, 2.564, 21.769], [4.469, 10.295, 23.536], [0.56, 9.103, 15.547], [4.466, 5.042, 23.525], [7.883, 6.441, 19.593], [10.038, 6.985, 18.568], [2.403, 1.604, 18.292], [4.283, 7.739, 18.041], [9.716, 5.091, 21.567], [6.214, 2.563, 21.768], [7.964, 3.678, 22.05], [2.716, 7.817, 21.772], [4.5, 3.934, 19.881], [9.761, 3.429, 15.317], [2.715, 1.094, 23.162], [7.931, 9.14, 19.931], [0.965, 7.483, 23.584], [4.273, 3.286, 12.005], [6.167, 5.442, 15.9], [9.423, 8.578, 14.772], [0.993, 0.636, 14.63], [3.02, 9.341, 17.72], [1.021, 4.404, 16.184], [2.474, 5.313, 14.127], [9.528, 7.418, 13.521], [5.098, 0.369, 12.614], [3.968, 6.468, 16.376], [4.535, 9.086, 19.833], [9.398, 9.581, 17.844], [6.253, 6.771, 17.699], [0.879, 8.42, 17.612], [8.476, 5.557, 13.204], [8.284, 1.928, 16.306], [2.892, 5.022, 15.872], [4.5, 2.625, 17.959], [4.16, 2.302, 13.869], [9.812, 10.069, 9.43], [4.93, 8.789, 14.216]]}, "structure_after_r2SCAN": {"cell_angstrom": [10.5, 10.5, 29.0], "elements": "O Si Si O Si Si O O O O O O O O Si Si O Si O O Si O Si O O O O O O O O O Si Si Si Si O Si O O O O O O O O O Si Si Si O O Si O Si Si Si O O Si O Si O O O O O O O O Si O O O O Hf O Hf Hf O O Hf O O Hf O O O O O O O O O Hf O O O O Hf Hf O Hf Hf Hf O O Hf O Hf O O Hf Hf Hf O Hf O Hf Hf O Hf O O O O O O O O O O O O Hf O O Hf O O Hf Hf O O O Tb Ti Tb O O O O O O O O O Tb Tb O Ti Tb Tb O O", "tags": "001111010100100111101010100001111000001110011111100001000101111000001001212112212111211222221112121212211222212222211212111111122121111222211212111111111111111111111", "positions_angstrom": [[3.792, 8.636, 7.803], [7.759, 6.128, 6.07], [9.7, 1.207, 9.665], [6.935, 8.883, 12.104], [0.238, 8.696, 9.166], [3.106, 9.065, 10.583], [2.529, 9.743, 5.874], [4.037, 5.045, 9.97], [0.84, 8.974, 7.677], [9.792, 7.333, 9.225], [9.82, 1.981, 8.205], [0.315, 0.647, 6.185], [1.608, 8.544, 10.114], [5.934, 2.507, 5.779], [5.158, 8.145, 8.544], [6.691, 10.465, 11.754], [7.591, 3.998, 11.968], [3.157, 1.293, 9.175], [3.288, 8.923, 12.2], [5.305, 6.587, 8.162], [4.229, 9.706, 13.259], [7.894, 6.068, 7.681], [1.814, 4.232, 13.201], [7.062, 10.428, 5.733], [6.313, 3.083, 9.784], [6.581, 5.103, 5.621], [7.075, 1.338, 7.931], [5.059, 8.904, 5.496], [7.426, 7.683, 5.661], [4.556, 8.405, 10.054], [2.244, 2.735, 13.728], [6.405, 0.37, 10.231], [7.736, 3.57, 10.454], [0.003, 4.905, 6.208], [1.467, 10.311, 6.958], [2.9, 5.617, 6.003], [6.392, 8.9, 7.801], [5.436, 4.038, 6.087], [2.047, 4.411, 11.607], [7.715, 9.323, 14.584], [8.503, 2.165, 10.182], [0.161, 3.307, 6.055], [8.515, 2.015, 5.882], [6.998, 6.777, 13.872], [10.083, 10.118, 13.291], [10.752, 4.536, 13.569], [2.768, 2.73, 9.765], [9.534, 0.959, 12.553], [6.096, 1.587, 9.169], [7.073, 1.446, 6.313], [10.377, 5.223, 7.807], [4.625, 1.343, 8.511], [3.629, 8.592, 6.167], [8.604, 4.866, 9.814], [6.535, 8.962, 6.162], [9.963, 1.967, 6.585], [4.356, 5.309, 8.426], [3.375, 0.225, 14.138], [9.2, 5.596, 5.487], [3.363, 3.828, 10.83], [3.138, 0.163, 10.329], [6.738, 8.349, 13.665], [10.429, 1.19, 11.175], [1.372, 5.433, 5.535], [4.016, 4.548, 5.416], [2.956, 5.472, 7.628], [5.168, 4.098, 7.702], [2.117, 0.875, 8.032], [9.937, 2.067, 13.655], [3.246, 7.139, 5.595], [9.157, 5.873, 8.66], [7.914, 0.824, 12.373], [4.915, 7.427, 23.361], [3.306, 4.098, 17.596], [1.418, 10.241, 23.316], [6.673, 10.419, 19.243], [5.69, 1.28, 15.425], [1.417, 3.622, 21.826], [4.918, 8.873, 21.839], [4.996, 6.376, 19.403], [6.669, 5.036, 21.345], [3.317, 5.183, 19.275], [4.73, 3.89, 15.393], [8.327, 1.115, 19.611], [4.916, 3.621, 21.828], [6.84, 1.332, 17.746], [0.8, 1.904, 16.067], [6.669, 10.286, 21.355], [1.416, 4.987, 23.301], [8.415, 10.241, 23.316], [8.419, 4.988, 23.301], [3.167, 5.035, 21.345], [6.813, 3.981, 17.577], [9.092, 7.509, 15.993], [3.347, 10.411, 19.164], [8.414, 2.183, 23.357], [10.491, 1.806, 18.622], [8.414, 7.428, 23.36], [8.396, 3.876, 19.712], [6.666, 6.283, 22.931], [8.493, 7.858, 17.862], [4.915, 2.181, 23.359], [1.417, 8.875, 21.842], [1.438, 2.945, 17.629], [8.496, 2.53, 18.112], [3.168, 2.507, 21.544], [10.167, 7.76, 21.55], [8.417, 8.874, 21.84], [10.166, 10.287, 21.36], [6.661, 5.232, 19.185], [6.666, 7.76, 21.548], [3.166, 10.288, 21.357], [10.166, 6.282, 22.931], [10.165, 1.04, 22.94], [3.166, 6.283, 22.931], [1.423, 9.531, 19.52], [10.02, 5.222, 19.184], [1.417, 2.183, 23.356], [10.036, -0.008, 19.3], [6.666, 1.036, 22.938], [2.813, 6.853, 18.306], [7.267, 0.399, 15.966], [6.881, 9.331, 17.439], [4.99, 1.053, 19.364], [1.401, 4.212, 19.534], [9.881, 4.026, 17.499], [8.396, 4.521, 14.929], [10.166, 2.508, 21.546], [4.921, 10.239, 23.313], [0.904, 9.018, 15.281], [4.918, 4.987, 23.302], [8.316, 6.364, 19.348], [10.459, 6.908, 18.309], [2.817, 1.525, 18.067], [4.704, 7.673, 17.861], [10.168, 5.035, 21.344], [6.665, 2.508, 21.545], [8.416, 3.622, 21.827], [3.167, 7.761, 21.549], [4.954, 3.861, 19.66], [10.06, 3.425, 15.224], [3.167, 1.038, 22.939], [8.387, 9.064, 19.71], [1.417, 7.427, 23.36], [4.391, 3.185, 11.854], [6.503, 5.391, 15.698], [9.75, 8.516, 14.536], [1.252, 0.61, 14.44], [3.458, 9.278, 17.502], [1.421, 4.377, 16.052], [2.792, 5.299, 13.979], [9.838, 7.394, 13.252], [5.296, 0.305, 12.566], [4.335, 6.44, 16.194], [4.971, 9.02, 19.627], [9.825, 9.523, 17.606], [6.646, 6.719, 17.503], [1.312, 8.342, 17.353], [8.766, 5.498, 13.008], [8.656, 1.876, 16.114], [3.248, 5.002, 15.71], [4.945, 2.514, 17.628], [4.445, 2.267, 13.762], [9.8, 10.059, 9.417], [5.185, 8.687, 14.081]]}, "notes_on_the_results": {"known_limit": "Where our DFT code holds a lanthanide's 4f shell in the core, it uses pslibrary's PAW files with an added f projector. That projector was set by agreement with VASP, so a repeat in VASP isn't wholly independent. "}, "run_times": ["melt and quench of 2 cells with the learned potential PET-MAD, 64 runs (165 atoms): 2,053 to 5,616 s each on 4 vCPUs (AMD EPYC, Intel Xeon).", "r²SCAN relaxation in our DFT code, 128 runs (165 atoms): 130 to 933 s each on 16 vCPUs (AMD EPYC, Intel Xeon).", "HSE06 single point in our DFT code, 4 runs (165 atoms): 661 to 766 s each on 16 vCPUs (AMD EPYC)."]}